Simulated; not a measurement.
{"formula": "AgIn2AsS2", "space_group": "I-4m2", "property": "point defect", "of": {"defect": "S vacancy"}, "method": {"name": "DD-RSH-CAM supercell at one k-point, with the atoms held where r²SCAN+rVV10 left them after a search in PBEsol, and corrected for its size", "program": "VASP 6.6.1, with our DFT code for the band gap and the permittivities, our DFT code for the step to the valence-band top, and pydefect 0.10.1 for the correction", "known_error": "Seven anion vacancies' levels were 0.2 eV from measured ones on average. Any check of this hybrid's levels against measurement, here or in the notes, used r²SCAN's step from the supercell's highest filled level to the valence-band top. None was repeated with the hybrid's own step, which is used here. That step is calculated in our DFT code, and is taken to be the same in VASP."}, "notes": ["Those differ slightly, which adds to the error of any difference between the runs, and can by itself fail a check.", "The remaining notes are on the crystal's structure and ground state.", "r²SCAN+rVV10 puts Cu's and Ag's filled d levels too high, so such a compound's gap is typically 0.6 to 1.1 eV too narrow, and can close."], "caution": "Some of these results are doubtful; see the notes after them.", "structure": {"cell": {"a": 4.153, "c": 17.762}, "sites": [["Ag", "2a", 0, 0, 0], ["In", "4e", 0, 0, 0.3378], ["As", "2c", 0, 0.5, 0.25], ["S", "4f", 0, 0.5, 0.5826]], "relaxed_in": "r²SCAN+rVV10", "starting_structure": "a calculated one, made by putting other elements into a structure from the Materials Project or the Crystallography Open Database and relaxing it with the learned potential PET-OMat"}, "values": {"host_band_gap_eV": 0.99, "stable_charges": [2, 0], "transition_levels": [{"charges": "+2/0", "above_valence_band_eV": 0.46, "below_conduction_band_eV": 0.53}]}, "ground_state": {"method": "r²SCAN+rVV10", "program": "our DFT code", "energy_above_hull_meV_per_atom": 54, "magnetic_order": "none"}, "notes_on_the_results": {"notes": ["Charges from +2 to −2 were calculated, in a supercell of 54 atoms whose images lie 12.5 Å apart. There, at one mean-value k-point, away from Γ, VASP relaxed 13 defect structures with PBEsol, and then, with r²SCAN+rVV10, the best at each charge that the defect held. A relaxation stops, often at its first step in the second functional, once it is predicted to gain under 4 meV more in the first or 8 meV in the second, and that gain is counted. One that runs out of steps may have up to 50 meV left. The size correction (after Kumagai and Oba) uses a static permittivity of 9.9 to 12.2 by axis, from our DFT code's perturbation theory with r²SCAN. That functional gives this crystal a direct gap of only 0.28 eV, so the permittivity is a rough one, from a coarse k-mesh that avoids the points of high symmetry.", "VASP then ran DD-RSH-CAM on five of the defect's structures and on the perfect cell, with the atoms held. Those are the states that were stable in r²SCAN or might become so, and the hybrid hasn't tested any other charge. The valence-band top is the perfect cell's highest level, moved by DD-RSH-CAM's own step from its k-point to the true top, and the gap of 1.0 eV is DD-RSH-CAM's by our DFT code. The step from the perfect cell's highest filled level to the valence-band top is 0.25 eV, by two DD-RSH-CAM runs in our DFT code on r²SCAN+rVV10's structures: the perfect supercell at its one k-point, and the crystal's own cell on a k-mesh. Having only one k-point shifts that level, usually downwards through the exact exchange, and counting the step from it cancels that error. DD-RSH-CAM's share of exact exchange falls from 100% at short range to 11% at long range, which is the inverse of the crystal's electronic permittivity, and is half way between at 0.4 Å.", "As the Fermi level rises through the gap, the defect's charge goes from +2 to 0. (+2/0) lies 0.46 eV above the valence-band top and 0.53 eV below the conduction-band bottom. It takes more than one electron at once (negative U), and there the charge +1 lies 0.26 eV higher. No negative state was found to be stable in the gap (though the crossing (0/−1) lies only 0.10 eV inside the conduction band).", "Counting from the valence-band top, the study from r²SCAN+rVV10's energies, in HSE06's gap of 0.8 eV, has (+2/0) at 0.05 eV. That puts (+2/0) 0.75 eV below HSE06's conduction-band bottom. Not all of that study's levels are settled.", "At a charge of +2, its 2 nearest In (at first 2.51 Å away) move about 0.6 Å outwards, and its 2 nearest Ag (at first 2.54 Å away) move about 0.65 Å outwards. At a charge of 0, its 2 nearest In (at first 2.51 Å away) move about 0.3 Å inwards, and its 2 nearest Ag (at first 2.54 Å away) move about 0.85 Å inwards."]}, "run_times": {"this_property": ["Our DFT code, r²SCAN DFPT permittivity and Born charges with their ground state (6 atoms, 243 k-points, 1,125-point k-mesh for the density and further k-points of its own for the field's response): 31 s on 16 vCPUs (AMD EPYC).", "Our DFT code, RPA@r²SCAN dielectric matrix at one q-point with its ground state (6 atoms, 9 k-points, 639 empty bands, 150 eV screening cutoff): 17 s on 16 vCPUs (AMD EPYC).", "Our DFT code, DD-RSH-CAM single point, 2 runs (6 atoms, 147 k-points): 51 to 62 s each on 16 vCPUs (AMD EPYC).", "Our DFT code, DD-RSH-CAM's screened stand-in single point with band energies (6 atoms, 147 k-points, bands at 3 k-points): 1.8 min on 16 vCPUs (AMD EPYC).", "Our DFT code, r²SCAN single point, 2 runs (6 atoms): 6 s (64 k-points) and 10 s (243 k-points) on 4 vCPUs (Intel Xeon).", "Our DFT code, r²SCAN single point with band energies, 3 runs (6 atoms, 144 k-points): from 9 s (bands at 3 k-points) to 32 s (bands at 87 k-points) on 4 vCPUs, summing to 57 s.", "Our DFT code, HSE06 single point, 2 runs (6 atoms, 147 k-points): 35 to 60 s each on 16 vCPUs (AMD EPYC).", "Our DFT code, HSE06 single point with band energies (6 atoms, 147 k-points, bands at 3 k-points): 84 s on 16 vCPUs (AMD EPYC).", "Our DFT code, r²SCAN single point with band energies (6 atoms, 147 k-points, bands at 4 k-points): 7 s on 4 vCPUs (AMD EPYC).", "Our DFT code, r²SCAN DFPT permittivity and Born charges with their ground state (6 atoms, 64 k-points): 3.4 min on 4 vCPUs (AMD EPYC).", "Our DFT code, r²SCAN DFPT Γ-point phonons with their ground state (6 atoms, 64 k-points): 12 min on 4 vCPUs (AMD EPYC).", "pydefect, finite-size charge corrections, 18 runs: 2 to 3 s each on 4 vCPUs, summing to 38 s.", "Our DFT code, DD-RSH-CAM single point of the perfect supercell for the step to the valence-band top (54 atoms, 1 k-point): 66 s on 16 vCPUs (Intel Xeon).", "Our DFT code, DD-RSH-CAM single point with band edges for the step to the valence-band top (6 atoms, 108 k-points): 43 s on 16 vCPUs (Intel Xeon).", "Its runs, timed or not, include those on the perfect crystal, and the semilocal search for the defect's structures."]}}